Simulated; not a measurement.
{"formula": "Mn5FeCo4", "space_group": "P4/mmm", "property": "Bader charges", "method": {"name": "r²SCAN, with Bader's analysis of the density", "program": "our DFT code", "known_error": "In our tests on over 100 crystals, our DFT code's and VASP's mean charges of an element differed by 0.01 e in the median, and by about 0.3 e at most, in perchlorates, where our DFT code's match a calculation with all the electrons."}, "notes": ["Sites are numbered by element in the order of the structure's list, and are given only where an element's atoms differ by 0.05 e or more.", "A Bader charge is not an oxidation state: in a salt it's usually smaller, and in an alloy it also counts how the atoms share the space.", "Our own script averages the atoms' charges, and gives any maximum of the density on a bond between two like atoms of a non-metal or metalloid to those atoms.", "Electrons between the atoms, as in an electride, count as an atom's unless the density has a maximum there.", "The remaining notes are on the crystal's structure and ground state.", "r²SCAN puts the magnetic metals Cr, Fe and Co too low in energy beside many of their compounds, so one that has been made can seem unstable, most of all where that element is among its competing phases.", "r²SCAN can give a metal moments that are too large, or that the real one lacks, and can choose the wrong order.", "r²SCAN's large moments on Mn made several metals' volumes over 5% too large in our tests."], "caution": "The crystal's structure or ground state is in some doubt; see the notes after the results.", "values": {"mean_charges_e": {"Mn": 0.43, "Fe": -0.22, "Co": -0.49}, "charges_of_unlike_sites_e": {"Mn1": 0.47, "Mn2": 0.48, "Mn3": 0.36}, "mean_basin_volumes_Å3": {"Mn": 10.9, "Fe": 13.1, "Co": 12.7}}, "structure": {"cell": {"a": 2.89, "c": 14.207}, "sites": [["Mn", "1a", 0, 0, 0], ["Mn", "2g", 0, 0, 0.1969], ["Mn", "2g", 0, 0, 0.3939], ["Fe", "1d", 0.5, 0.5, 0.5], ["Co", "2h", 0.5, 0.5, 0.0978], ["Co", "2h", 0.5, 0.5, 0.2995]], "relaxed_in": "r²SCAN", "starting_structure": "a calculated one from the Alexandria database"}, "ground_state": {"method": "r²SCAN", "program": "our DFT code", "energy_above_hull_meV_per_atom": 166, "magnetic_order": "ferrimagnetic", "kind_of_order_is_decided_in_this_method": false}, "notes_on_the_results": {"notes": ["The remaining notes are on the crystal's structure and ground state.", "The magnetic order is undecided, since the lowest states are too close to rank with confidence."]}, "run_times": {"this_property": ["Our DFT code, r²SCAN single point with Bader charges (10 atoms, 864 k-points, spin-polarised): 47 s on 16 vCPUs (AMD EPYC)."]}}